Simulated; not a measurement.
{"formula": "BaMgSe2", "space_group": "Pnma", "property": "Bader charges", "method": {"name": "r²SCAN+rVV10, with Bader's analysis of the density", "program": "our DFT code", "known_error": "In our tests on over 100 crystals, our DFT code's and VASP's mean charges of an element differed by 0.01 e in the median, and by about 0.3 e at most, in perchlorates, where our DFT code's match a calculation with all the electrons."}, "notes": ["Sites are numbered by element in the order of the structure's list, and are given only where an element's atoms differ by 0.05 e or more.", "A Bader charge is not an oxidation state: in a salt it's usually smaller, and in an alloy it also counts how the atoms share the space.", "Our own script averages the atoms' charges, and gives any maximum of the density on a bond between two like atoms of a non-metal or metalloid to those atoms.", "The remaining notes are on the crystal's structure and ground state.", "The gap in r²SCAN+rVV10 is typically 20 to 30% too narrow, by our tests."], "structure": {"cell": {"a": 7.407, "b": 4.364, "c": 13.894}, "sites": [["Ba", "4c", 0.1197, 0.25, 0.1394], ["Mg", "4c", 0.4067, 0.25, 0.8904], ["Se", "4c", 0.1307, 0.25, 0.7527], ["Se", "4c", 0.2111, 0.25, 0.4756]], "relaxed_in": "r²SCAN+rVV10", "starting_structure": "a calculated one from the Alexandria database"}, "values": {"mean_charges_e": {"Ba": 1.44, "Mg": 1.66, "Se": -1.55}, "charges_of_unlike_sites_e": {"Se1": -1.52, "Se2": -1.59}, "mean_basin_volumes_Å3": {"Ba": 27.3, "Mg": 6.6, "Se": 39.2}}, "ground_state": {"method": "r²SCAN+rVV10", "program": "our DFT code", "energy_above_hull_meV_per_atom": 24, "magnetic_order": "none"}, "run_times": {"this_property": ["Our DFT code, r²SCAN+rVV10 single point with Bader charges (16 atoms, 135 k-points): 19 s on 16 vCPUs (AMD EPYC)."]}}